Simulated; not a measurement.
{"film": "amorphous In–Ga–Zn oxide (In:Ga:Zn = 1:4:1)", "defect": "one F in place of an O", "series": "F atoms in place of O in amorphous In–Ga–Zn oxide (In:Ga:Zn = 1:4:1), from site to site", "method": "Plane-wave PAW DFT in our DFT code, at the one k-point (¼, ¼, ¼) and at the film's own fixed lattice. r²SCAN found the structures, with the middle of a smooth cutoff at 330 eV in the searches and then at 540 eV. HSE06, DD-PBE0 and HISS are single points at those structures, at 510 eV. DD-PBE0 has 1/ε∞ = 0.294 of exact exchange, by the film's calculated ε∞, and HISS is a double range-separated hybrid. An even number of electrons was relaxed without spin, and then tested for a lower magnetic state in r²SCAN, but not in the hybrids. \"HSE06, relaxed\" is no single point, but has each structure converged again in HSE06. At each charge DFT relaxed starting structures about the site. Where a first round of those gave a form of the wanted sort, with an even number of electrons, a learned potential proposed more. The lowest form of that sort was taken, which needn't be the lowest in the cell. Where hops were searched, it then settled, step by step, into any lower minimum that it reaches with its charge kept, either over less than 0.2 eV or, if that minimum is no hop away, by a way no higher than its lowest hop. The film wasn't annealed about it. At +1 it's the ion F⁻ at the chosen O's site, or within 2.5 Å of it. At −1, r²SCAN searched for a form that traps two further electrons on metals, of which one lies within 4.2 Å of that site or of the ion. Where there is none, or the level (+1/−1) lies over the conduction edge, it's a shallow donor as far as this search shows, and any such trap is at most metastable. Its starts had the ion at or beside its site, so that form and level are for an ion that has had no time to diffuse away. Parting into a neutral vacancy and a distant ion is often lower, and is estimated apart, where both were calculated. That adds the vacancy's formation energy to that of the added ion that is its cell's lowest in r²SCAN, with no interaction or barrier. Charge 0 wasn't searched, since all three traps of one electron that we tested gave it to the band in a larger cell. A formation energy has the Fermi level at the same method's conduction edge, counts F from ½F₂ and O from ½O₂ at rest, and has Kumagai and Oba's correction for a charge's images. A level (q/q′) is the Fermi level at which those charges' lowest forms tie. Unless they say otherwise, levels are counted from the same method's conduction edge in the perfect cell, with its atoms at rest, so a positive one is in the band. The valence edge is that cell's highest filled level, and a level under it means that the holes would rather be in the band. Two charges' forms may lie at different places, and what is calculated from both then includes the energy of that move. The edges are from a 2×2×2 mesh through Γ. Electrons that spread over more than a quarter of the atoms are the band's, and give no value. Atoms' charges and spins, lengths and harmonic wavenumbers are r²SCAN's, the last with all but the defect's own atoms held. A free energy adds the ideal gases, those atoms' modes and an O₂'s spin states, less the chosen O's three modes for each O of the film that those atoms include or replace, and no other change in the film's vibrations or edges. To see whether the glass itself had relaxed, each of r²SCAN's forms was undone and relaxed, which can miss a gain. A form one hop away wasn't, and may include one. It's the end of a hop that was recorded, and others may end lower. In, Ga and Zn count as bonded to O, F or N within 2.65, 2.35 and 2.5 Å, and to Cl within 0.35 more. Two anions are bonded within 2.1 Å, or 2.3 with Cl. A metal's count of O leaves out an added O₂. Its bond to O is broken or made if it passes that length by 0.15 Å on both sides. Coordinates are in Å from the middle of the defect's anions, or from the O that has most of a lone hole, as are a form's distances to the chosen site and to other forms. The film's change leaves out any atom that is added or taken out, with its bonds.", "film's_making": "The film is modelled by 8 cubic, periodic and stoichiometric cells of 174 atoms, with no surface and no hydrogen of their own. A learned potential cooled each from a melt, at 10 K/ps from 1,900 to 700 K, at no pressure. r²SCAN relaxed the cells to zero pressure, though a cube keeps a shear stress of about 1 GPa, and aged them: it put a vacancy (neutral, and +2) or a proton at each O, or a hydride beside each metal atom, relaxed, undid that and relaxed again, and kept any form that was over 0.04 eV lower with no O–O or metal–metal bond. A wider search can still find lower ones. A sputtered or ALD film isn't made so, and its structure may differ.", "known_errors": "At 30 sites of ten such defects in three compositions, r²SCAN's search was repeated with up to twice the starts and other random shakes. Of their 55 forms, 51 kept their energy within 0.05 eV. The other four differed by 0.3 to 0.5 eV (20 to 35% of r²SCAN's mean gap), two each way, so a search can miss a lower form. The two that fell were among the five traps beside F or Cl, so the level (+1/−1) may well be too high, there by 0.15 eV. In cells four times as large, relaxed again in r²SCAN at the lower cutoff and with no new search, 55 formation energies moved by 0.13 eV, and 39 levels by 0.12 (root mean squares; both about 9% of that gap). Those of charged added O, of two holes and of two trapped electrons moved by up to 0.5. At the same structures, 16 r²SCAN levels differed in VASP by 0.04 eV, and 47 formation energies by 0.08 (root mean squares; 3 and 6% of that gap). From each method's conduction edge, 27 two-electron levels of added O, and of N, F or Cl in an O's place, lay on average 0.60 eV higher in r²SCAN than in the RPA with G₀W₀'s edge, and 0.42 higher in HSE06 (20 and 14% of G₀W₀'s gap). DD-PBE0's and HISS's differed from the RPA's by 2 and 4% of it (root mean squares).", "lab_check": "No energy or level of this defect in an amorphous film was compared with a measurement, so those and their trends with composition are unchecked. In crystals, the enthalpies of making ZnF₂ and GaF₃ from their metals' oxides and F₂, with O₂ given off, were compared with measured ones, at 298 K and with r²SCAN's harmonic modes. HSE06's were 2.5% off (0.05 eV for each F; a root mean square), within our bar of 0.2 eV, r²SCAN's and DD-PBE0's 3%, and HISS's 6%. In crystalline In₂O₃ and ZnO, r²SCAN's search found no form that traps further electrons. That agrees with measured films of In₂O₃ and (Mg,Zn)O, in which F is a shallow donor, though most of their F gives no carrier. HSE06's gap of amorphous InGaZnO₄ is 21% under measured ones, and DD-PBE0's and HISS's are 8 to 9% over.", "cell": {"atoms": "In12 Ga48 Zn12 O102", "side_Å": 12.8, "film's_density_g/cm³": 5.53}, "site": "cell 8, site 73 (InGa2), an O that was chosen at random, apart from its cell's others", "that_O_in_the_perfect_film": {"its_metals_(and_how_many_O_each_has)": "Ga at 1.81 Å (4 O), Ga at 1.91 Å (5 O), In at 2.12 Å (4 O)", "Bader_charge_e": -1.31, "electron's_potential_energy_over_the_mean_at_O_eV": 0.18, "atoms_within_3.5_Å_of_it_xyz": "O 0.00 0.00 0.00; Ga -1.71 -0.27 0.53; Ga 1.32 1.00 0.96; In 1.13 -0.48 -1.73; O 1.52 2.00 -0.73; O 2.52 -0.43 0.66; O 0.73 0.54 2.65; O -2.70 0.46 -0.86; O -2.11 -2.05 0.09; O -0.71 -0.93 -2.73; O -2.11 0.99 1.85; Ga -1.91 0.43 -2.58; Zn 1.84 -2.06 1.77; O 0.16 -2.96 1.70; O 2.10 -2.32 -1.53"}, "cell's_gap_eV": {"r²SCAN": 1.56, "HSE06": 2.76, "DD-PBE0": 3.91, "HISS": 3.7, "HSE06, relaxed": 2.81}, "calculated_static_permittivity_in_the_correction": 11.9, "charges": [{"charge": "+1", "starting_structures": "26", "it_is": "a fluoride ion", "its_anions": [{"atom": "F", "its_metals_(and_how_many_O_each_has)": "Ga at 1.91 Å (4 O), In at 2.44 Å (5 O)", "Bader_charge_e": -0.8}], "from_the_chosen_site_Å": 0.84, "film's_change": {"furthest_move": "O by 1.03 Å", "move_over_0.5_Å": "3 O, 1 Zn and 1 Ga", "bonds_broken": "1 In–O, 2 Ga–O and 1 Zn–O", "bonds_made": "3 Ga–O"}, "atoms_within_3.5_Å_xyz": "F 0.00 0.00 0.00; Ga -1.85 0.32 0.38; In 1.44 0.30 -1.95; Ga 1.57 1.87 0.54; O -2.07 -1.50 -0.29; O 0.84 2.24 -1.07; O 2.73 0.55 -0.10; O 1.04 1.43 2.19; O -1.65 1.95 1.33; O 0.24 -2.61 1.30; O -2.41 1.17 -1.21; Ga -0.75 -2.84 -0.19; O -0.36 -0.20 -3.00; O -1.40 -0.49 2.71; Zn 2.02 -2.15 1.40; O 2.35 -1.61 -1.97; Ga -1.59 1.12 -2.90", "its_own_atoms'_wavenumbers_cm⁻¹": [383, 258, 209], "formation_energy_eV": {"r²SCAN": -1.21, "HSE06": -1.01, "DD-PBE0": -0.59, "HISS": -0.75, "HSE06, relaxed": -0.97}, "of_which_the_images'_correction_in_r²SCAN_eV": 0.08, "to_add_for_a_free_energy_eV": {"against": "1 bar of F₂ and 0.2 bar of O₂", "100 °C": -0.07}}, {"charge": "−1", "starting_structures": "43, of which 28 shared their charge with a band, or had no bond to hold it", "it_is": "a fluoride ion, with two electrons trapped near it", "its_anions": [{"atom": "F", "its_metals_(and_how_many_O_each_has)": "Ga at 1.92 Å (4 O), Ga at 2.01 Å (4 O)", "Bader_charge_e": -0.81}], "trapped_electrons": {"of_the_highest_filled_level": "In with 2 O has 36% (and gains 0.91 e)"}, "from_the_chosen_site_Å": 0.42, "film's_change": {"furthest_move": "O by 1.15 Å", "move_over_0.5_Å": "1 O and 1 Zn", "bonds_broken": "1 In–O and 1 Zn–O", "bonds_made": "1 Ga–O and 1 Zn–O"}, "atoms_within_3.5_Å_xyz": "F 0.00 0.00 0.00; Ga -1.86 -0.26 0.41; Ga 1.56 1.08 0.65; O 0.95 0.74 2.34; O -1.86 1.20 1.56; O -1.88 -2.02 -0.32; O 2.72 -0.38 0.48; O -2.48 0.45 -1.21; O 1.68 2.01 -1.01; In 1.35 -0.50 -2.48; Zn 2.09 -2.07 1.39; O 0.43 -2.95 1.31; O -1.35 -1.15 2.92; Ga -0.59 -3.38 -0.09; Ga -1.74 0.47 -2.95", "its_own_atoms'_wavenumbers_cm⁻¹": [432, 270, 164], "trapped_electrons'_Kohn–Sham_level_from_the_conduction_edge_eV": {"r²SCAN": 0.11, "HSE06": -0.32, "DD-PBE0": -1.21, "HISS": -0.64, "HSE06, relaxed": -0.52}, "formation_energy_eV": {"r²SCAN": 0.94, "HSE06": 0.76, "DD-PBE0": 0.34, "HISS": 0.65, "HSE06, relaxed": 0.73}, "of_which_the_images'_correction_in_r²SCAN_eV": 0.1, "to_add_for_a_free_energy_eV": {"against": "1 bar of F₂ and 0.2 bar of O₂", "100 °C": -0.07}}], "between_the_charges'_forms_in_r²SCAN_Å": {"+1 and −1": 0.6}, "levels_from_the_conduction_edge_eV": {"(+1/−1)": {"r²SCAN": 1.07, "HSE06": 0.89, "DD-PBE0": 0.46, "HISS": 0.7, "HSE06, relaxed": 0.85}}, "stablest_of_these_charges_at_the_conduction_edge,_before_any_hop": {"r²SCAN": "+1", "HSE06": "+1", "DD-PBE0": "+1", "HISS": "+1", "HSE06, relaxed": "+1"}, "those_methods_agree_on_it": true, "formation_energy_of_this_site's_bare_vacancy,_before_any_settling_elsewhere,_by_charge_eV": {"+2": {"r²SCAN": 3.03, "HSE06": 3.2, "DD-PBE0": 4.16, "HISS": 4.1, "HSE06, relaxed": 3.27}, "0": {"r²SCAN": 4.12, "HSE06": 3.93, "DD-PBE0": 4.04, "HISS": 4.42, "HSE06, relaxed": 3.94}}, "energy_of_filling_it_from_½F₂,_with_electrons_at_the_conduction_edge_eV": {"from charge 0 to +1": {"r²SCAN": -5.33, "HSE06": -4.95, "DD-PBE0": -4.63, "HISS": -5.17, "HSE06, relaxed": -4.91}, "from charge +2 to +1": {"r²SCAN": -4.24, "HSE06": -4.22, "DD-PBE0": -4.75, "HISS": -4.85, "HSE06, relaxed": -4.24}}, "if_it_parts_into_that_vacancy_and_a_distant_ion": {"added_ions_compared_in_this_cell": 2, "formation_energy_of_the_lowest_at_−1_eV": {"r²SCAN": -3.72, "HSE06": -3.73, "DD-PBE0": -4.3, "HISS": -4.53, "HSE06, relaxed": -3.73}, "its_sum_with_the_neutral_vacancy's_eV": {"r²SCAN": 0.39, "HSE06": 0.2, "DD-PBE0": -0.26, "HISS": -0.11, "HSE06, relaxed": 0.21}, "that_sum_over_the_searched_form_at_−1_eV": {"r²SCAN": -0.54, "HSE06": -0.55, "DD-PBE0": -0.6, "HISS": -0.77, "HSE06, relaxed": -0.52}, "level_(+1/−1)_with_that_sum,_from_the_conduction_edge_eV": {"r²SCAN": 0.8, "HSE06": 0.61, "DD-PBE0": 0.16, "HISS": 0.32, "HSE06, relaxed": 0.59}}, "notes": ["At charge +1, this is the form into which it settled while its hops were searched, 0.12 eV under the first search's lowest in r²SCAN. ", "At charge −1, in r²SCAN, the highest filled level lies over the conduction edge or within 0.3 eV of it, so in a larger cell the band may take its electrons.", "In r²SCAN, HSE06, DD-PBE0, HISS and relaxed HSE06 it's a shallow donor here, unless the ion can leave its site behind, and this form at −1 is at most metastable."], "note_on_the_runs": "A run of rough relaxations has up to four, with the time of all and the steps of the longest.", "run_times": ["rough r²SCAN relaxations of a search, in our DFT code, 36 runs (174 atoms): 141 to 1,778 s each on 4 vCPUs (AMD EPYC, AMD EPYC 9755, Intel Xeon).", "relaxations with a learned potential, and not DFT (174 atoms): 5 s on one shared H100.", "r²SCAN relaxation and single point, in our DFT code, 5 runs (174 atoms): 142 to 467 s each on 8 vCPUs (AMD EPYC, Intel Xeon).", "single points in HSE06, DD-PBE0, HISS, with the search for lower states, in our DFT code, 4 runs (174 atoms): 39 to 66 s each on one H100.", "HSE06 relaxation and single point, in our DFT code, 4 runs (174 atoms): 23 to 26 s each on one H100.", "r²SCAN force constants by finite differences, in our DFT code, 4 runs (174 atoms): 189 to 360 s each on 8 vCPUs (AMD EPYC, Intel Xeon).", "the molecule F₂ in each method, with its modes, in our DFT code (2 atoms): 341 s on 8 vCPUs (Intel Xeon).", "the molecule O₂ in each method, in our DFT code (2 atoms): 68 s on one H200.", "rough r²SCAN relaxations of a search, in our DFT code (174 atoms): 40 s on 8 vCPUs (AMD EPYC).", "single points in r²SCAN, HSE06, DD-PBE0, HISS, with the search for lower states, in our DFT code (174 atoms): 137 s on one H100.", "single points in HSE06, with the search for lower states, in our DFT code (174 atoms): 43 s on one H100."]}